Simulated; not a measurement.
{"formula": "Ti4FeZn3", "space_group": "P4/mmm", "property": "relaxed structure and formation energy", "method": {"name": "r²SCAN", "program": "dft", "known_error": "On magnetic metals in our tests, it missed measured formation enthalpies by 0.08 eV per atom and volumes by 2% on average. Its competing phases and elements may have used any of our builds. Put on one zero, their energies agreed within 0.13 meV per atom in nine of ten, but about one magnetic run in fifty ended in another state."}, "notes": ["A learned potential took the relaxation's first steps, and DFT finished it. No distortion of lower symmetry was looked for, except any that an order of spins or orbitals brings, so the crystal may be unstable against one.", "The hull is built from a list of measured and predicted phases of these elements, in the same method. Most of those were relaxed by a learned potential and then loosely by DFT, which in a few left the potential's cell as it was.", "In our tests the cohesive energies of 22 transition metals missed by 0.4 eV per atom on average, and a compound carries its elements' errors in proportion.", "The states at the Fermi level are averaged over about 0.1 eV.", "A label such as Ti1 counts that element's sites, in the structure's order.", "The formation energy is relative to ω-Ti (lower in r²SCAN than its usual form), ferromagnetic bcc Fe and hcp Zn.", "Our list of phases has no other structure of this formula, so none was compared.", "r²SCAN puts the magnetic metals Cr, Fe and Co too low in energy beside many of their compounds, so one that has been made can seem unstable, most of all where that element is among its competing phases. In our tests, the formation energies of CoSb, Co₂P, Zr₂Co, HfCo₂, FeGe, FeSi and Cr₃Si lay about 0.1 to 0.2 eV per atom above measured ones, but those of Pt's alloys with Cr or Fe (CrPt₃, FePt, FePt₃ and Fe₃Pt) lay about as far below.", "r²SCAN can give a metal moments that are too large, or that the real one lacks, and can choose the wrong order."], "structure": {"cell": {"a": 3.031, "c": 12.989}, "sites": [["Ti", "2g", 0, 0, 0.1099], ["Ti", "2g", 0, 0, 0.3682], ["Fe", "1c", 0.5, 0.5, 0], ["Zn", "1d", 0.5, 0.5, 0.5], ["Zn", "2h", 0.5, 0.5, 0.2383]], "relaxed_in": "r²SCAN", "before_relaxation": {"source": "a calculated one from the Alexandria database", "space_group": "P4/mmm", "cell": {"a": 3.032, "c": 12.979}, "sites": [["Ti", "2g", 0, 0, 0.1101], ["Ti", "2g", 0, 0, 0.3696], ["Fe", "1c", 0.5, 0.5, 0], ["Zn", "1d", 0.5, 0.5, 0.5], ["Zn", "2h", 0.5, 0.5, 0.2406]]}}, "values": {"formation_energy_eV_per_atom": -0.236, "energy_above_hull_meV_per_atom": 18, "cohesive_energy_eV_per_atom": 3.71, "band_gap_eV": 0.0, "states_at_fermi_level_per_eV_per_atom": 0.36, "unenhanced_sommerfeld_coefficient_mJ_per_K2_per_mol_of_atoms": 0.86, "density_g_per_cm3": 6.17, "volume_Å3_per_atom": 14.92, "magnetic_order": "antiferromagnetic", "kind_of_order_is_decided_in_this_method": true, "net_moment_μB_per_formula_unit": 0.0, "dimensions_of_bonding": 3, "is_polar": false, "nearest_neighbours_Å": {"Ti–Fe": 2.57, "Ti–Zn": 2.72}, "neighbours": {"Ti1": "4 Fe at 2.57 Å, 4 Zn at 2.72 Å and 6 Ti (1 at 2.85, 4 at 3.03 and 1 at 3.36 Å)", "Ti2": "8 Zn (4 at 2.73 and 4 at 2.74 Å) and 6 Ti (4 at 3.03, 1 at 3.36 and 1 at 3.42 Å)", "Fe": "8 Ti at 2.57 Å, 4 Fe at 3.03 Å and 2 Zn at 3.10 Å", "Zn1": "8 Ti at 2.74 Å and 4 Zn at 3.03 Å", "Zn2": "8 Ti (4 at 2.72 and 4 at 2.73 Å), 4 Zn at 3.03 Å and 1 Fe at 3.10 Å"}, "lowest_mixture_of_other_formulas": [{"formula": "TiZn", "space_group": "P4/mmm", "share_of_atoms": 0.75, "formation_energy_eV_per_atom": -0.263, "structure_is_by_analogy": true}, {"formula": "TiFe", "space_group": "Pm-3m", "share_of_atoms": 0.25, "formation_energy_eV_per_atom": -0.228, "structure_is_from": "the Materials Project"}], "energy_above_that_mixture_meV_per_atom": 18}, "run_times": {"relaxation_and_ground_state": ["The learned potential PET-OMat, first guess at the structure, which DFT may not use (8 atoms): 8 s on 4 vCPUs (AMD EPYC).", "r²SCAN single point, 2 runs (8 atoms, spin-polarised): 16 s (72 k-points) and 41 s (288 k-points, light settings) on 4 vCPUs (AMD EPYC).", "r²SCAN relaxation, 3 runs (spin-polarised): from 9 s (8 atoms, 288 k-points, 5 steps) to 23 s (16 atoms, 392 k-points, 4 steps) on 16 vCPUs (AMD EPYC), summing to 50 s.", "r²SCAN single point, 17 runs: from 9 s (8 atoms, 507 k-points, light settings) to 40 s (8 atoms, 784 k-points, spin-polarised) on 4 vCPUs (AMD EPYC), summing to 7.3 min.", "r²SCAN single point, 8 runs (16 atoms, spin-polarised): from 8 s (200 k-points, light settings) to 19 s (392 k-points) on 16 vCPUs (AMD EPYC), summing to 2.0 min.", "r²SCAN single point with band energies (16 atoms, 392 k-points, bands at 120 k-points, spin-polarised): 30 s on 16 vCPUs (AMD EPYC).", "Together these used 87 vCPU-minutes."]}}